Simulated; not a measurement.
{"formula": "Ca2Sb2O7", "space_group": "Imma", "property": "self-trapping of a carrier as a small polaron", "of": {"carrier": "electron"}, "method": {"name": "r²SCAN supercell at one k-point, searched from several distortions in PBEsol, with the carrier's self-interaction avoided by taking its energy from an orbital of the distorted, neutral cell and its forces from a run with a twentieth of it, and corrected for the cell's size", "program": "VASP 6.6.1, with our DFT code for the permittivities, and pydefect 0.10.1 for the correction", "known_error": "In 34 cases in oxides and halides, of which only three were free holes, it agreed with measurement on whether a carrier traps itself."}, "notes": ["A starting distortion around a single atom was calculated for Sb, and for no other element.", "Only a few of the crystal's bonds and sites were distorted, so a trap elsewhere isn't ruled out.", "The values leave out spin–orbit coupling.", "The remaining notes are on the crystal's structure and ground state.", "The gap in r²SCAN is typically 20 to 30% too narrow, by our tests."], "caution": "The crystal's structure or ground state is in some doubt; see the notes after the results.", "structure": {"cell": {"a": 7.314, "b": 10.228, "c": 7.479}, "sites": [["Ca", "4a", 0, 0, 0], ["Ca", "4c", 0.25, 0.25, 0.25], ["Sb", "4b", 0, 0, 0.5], ["Sb", "4d", 0.25, 0.25, 0.75], ["O", "4e", 0, 0.25, 0.8472], ["O", "8h", 0, 0.0938, 0.2713], ["O", "16j", 0.2086, 0.1182, 0.5634]], "relaxed_in": "r²SCAN", "starting_structure": "a calculated one from the Materials Project"}, "values": {"trapping_energy_eV": 0.0}, "ground_state": {"method": "r²SCAN", "program": "our DFT code", "energy_above_hull_meV_per_atom": 0, "magnetic_order": "none"}, "notes_on_the_results": {"notes": ["The supercell has 88 atoms, and its images lie 10.5 Å apart. In that cell, at one mean-value k-point, away from Γ, VASP relaxed three starting distortions with PBEsol, and then with r²SCAN the lowest that stayed localised and the likeliest that didn't. In r²SCAN, at that k-point, the undistorted cell's lowest empty orbital is 51% on O, 43% on Sb and 6% on Ca, counting only what lies within spheres about the atoms, which would miss much of it if it is s-like.", "No self-trapped electron was found. Held on a single Sb (one with 6 O neighbours), it costs 0.56 eV more than a free electron at the conduction-band bottom, and is on the verge of spreading out. So the trapping energy is given as 0. A large polaron, wider than the cell, isn't ruled out.", "The remaining notes are on the crystal's structure and ground state.", "Only estimates put some other structures of this formula higher, so one may still be lower. They rest partly on a stored DFT result in our DFT code's r²SCAN+rVV10, shifted by a fit to the scale of our DFT code's r²SCAN, and partly on structures that a learned potential relaxed, and DFT didn't."]}, "run_times": {"this_property": ["Our DFT code, r²SCAN single point (22 atoms, 45 k-points): 6 s on 4 vCPUs (Intel Xeon 6975P-C).", "Our DFT code, r²SCAN DFPT Γ-point phonons, permittivity and Born charges with their ground state (22 atoms, 45 k-points, further k-points of its own for the field's response): 55 s on 16 vCPUs (AMD EPYC).", "pydefect, finite-size charge corrections, 4 runs: 2 to 3 s each on 4 vCPUs (AMD EPYC), summing to 11 s."]}}